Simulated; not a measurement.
{"formula": "Ba2Zr7O16", "space_group": "R-3", "property": "phonon spectrum", "method": {"name": "harmonic phonons by finite displacements in r²SCAN", "program": "The DFT code for the forces and phonopy 4.13 for the interpolation, with our own scripts for the force constants and sums", "known_error": "In our tests of r²SCAN on insulators without moments, the highest optical frequency at Γ, without any longitudinal shift, was typically 1.3% from the measured one (91 crystals) and the entropy at 298 K 1.2% (62), with nine in ten within about 6 and 4%, but one soft polar mode was 30% too low."}, "notes": ["The force constants are from frozen waves at 4 distinct wavevectors, on a superlattice that is at least 12 Å across.", "The LO–TO splitting is from Born charges and ε∞ found by perturbation theory with r²SCAN.", "The sums over the modes are given whether or not the crystal survives to each temperature, and leave out anharmonicity and thermal expansion.", "An instability between the calculated wavevectors could be missed, as could a weak one to a uniform strain.", "The Debye temperature is that of a Debye spectrum with the same mean frequency, and can lie far from the usual one, which rests on the sound waves.", "The dispersion's lines are in the reciprocal axes of the conventional cell, and run from Γ up to the wave that doubles the primitive cell. A point with * is interpolated, which is least sure for the lowest branches, and can make a real mode imaginary. At ζ = 0 the longitudinal modes have their shift for that direction.", "Wavevectors q are in the reciprocal axes of the conventional cell.", "The remaining notes are on the crystal's structure and ground state.", "The gap in r²SCAN is typically 20 to 30% too narrow, by our tests."], "structure": {"cell": {"a": 6.479, "c": 27.197}, "sites": [["Ba", "6c", 0, 0, 0.3337], ["Zr", "3a", 0, 0, 0], ["Zr", "18f", 0.0021, 0.3689, 0.8837], ["O", "6c", 0, 0, 0.2342], ["O", "6c", 0, 0, 0.4315], ["O", "18f", 0.0054, 0.2693, 0.9551], ["O", "18f", 0.0132, 0.2889, 0.1374]], "relaxed_in": "r²SCAN", "starting_structure": "a calculated one from the Materials Project"}, "values": {"has_imaginary_modes": false, "highest_frequency_cm-1": 761, "optical_frequencies_at_gamma_cm-1": [96, 96, 114, 117, 125, 125, 131, 131, 157, 157, 167, 168, 185, 185, 196, 196, 212, 212, 220, 223, 231, 236, 236, 249, 270, 272, 273, 273, 281, 281, 294, 294, 302, 304, 304, 305, 334, 335, 335, 361, 361, 368, 368, 381, 382, 382, 391, 391, 426, 426, 437, 444, 446, 446, 467, 496, 498, 498, 501, 518, 518, 559, 559, 565, 565, 566, 622, 680, 680, 699, 699, 758], "frequencies_at_zone_boundary_cm-1": {"q = (0, 0, 3/2)": [67, 67, 69, 69, 112, 114, 124, 124, 126, 126, 136, 140, 153, 153, 161, 182, 182, 187, 198, 198, 215, 224, 224, 230, 230, 248, 261, 265, 265, 272, 278, 278, 281, 304, 305, 305, 316, 321, 321, 335, 335, 345, 345, 347, 360, 360, 384, 390, 390, 417, 430, 430, 433, 446, 447, 447, 469, 481, 495, 500, 500, 511, 511, 559, 559, 566, 566, 566, 616, 682, 682, 698, 698, 706, 761], "q = (1/2, 0, 1/2)": [85, 93, 97, 101, 104, 118, 119, 123, 124, 130, 141, 143, 150, 154, 172, 173, 182, 183, 196, 204, 216, 219, 227, 229, 235, 242, 255, 263, 268, 276, 279, 281, 284, 296, 297, 306, 307, 319, 323, 325, 337, 339, 348, 349, 360, 368, 384, 389, 394, 400, 420, 426, 429, 453, 458, 465, 470, 485, 490, 504, 505, 516, 518, 536, 540, 567, 572, 586, 643, 666, 680, 681, 685, 703, 742], "q = (0, 1/2, 1)": [91, 98, 98, 101, 107, 114, 115, 129, 132, 133, 133, 135, 146, 155, 168, 180, 185, 191, 198, 201, 201, 216, 226, 231, 239, 244, 256, 258, 274, 278, 283, 284, 285, 288, 291, 300, 302, 315, 333, 336, 337, 338, 349, 353, 358, 368, 376, 382, 392, 404, 415, 426, 431, 450, 452, 462, 482, 490, 496, 499, 505, 511, 521, 538, 541, 569, 570, 588, 643, 669, 679, 684, 695, 697, 739]}, "dispersion_cm-1": {"(ζ, 0, 0)": {"ζ = 0": [0, 0, 0, 96, 96, 115, 117, 125, 125, 131, 131, 157, 158, 167, 168, 185, 185, 196, 196, 212, 212, 220, 223, 231, 236, 247, 249, 270, 273, 273, 273, 281, 283, 294, 302, 304, 304, 305, 326, 334, 335, 361, 361, 367, 368, 381, 382, 382, 391, 391, 419, 426, 437, 444, 446, 446, 467, 484, 497, 498, 501, 518, 518, 534, 559, 565, 565, 566, 622, 660, 680, 694, 699, 699, 758], "ζ = 3/4*": [67, 71, 96, 98, 109, 112, 117, 120, 126, 132, 137, 144, 150, 162, 171, 176, 180, 184, 198, 205, 207, 219, 225, 228, 238, 243, 246, 257, 265, 274, 280, 287, 291, 294, 296, 307, 313, 317, 326, 330, 338, 343, 348, 357, 361, 367, 375, 384, 395, 411, 419, 428, 441, 449, 450, 455, 463, 489, 494, 497, 504, 509, 518, 541, 545, 566, 568, 578, 637, 675, 683, 689, 693, 703, 747], "ζ = 3/2": [91, 98, 98, 101, 107, 114, 115, 129, 132, 133, 133, 135, 146, 155, 168, 180, 185, 191, 198, 201, 201, 216, 226, 231, 239, 244, 256, 258, 274, 278, 283, 284, 285, 288, 291, 300, 302, 315, 333, 336, 337, 338, 349, 353, 358, 368, 376, 382, 392, 404, 415, 426, 431, 450, 452, 462, 482, 490, 496, 499, 505, 511, 521, 538, 541, 569, 570, 588, 643, 669, 679, 684, 695, 697, 739]}, "(ζ, ζ, 0)": {"ζ = 0": [0, 0, 0, 96, 96, 115, 117, 125, 125, 131, 131, 157, 158, 167, 168, 185, 185, 196, 196, 212, 212, 220, 223, 231, 236, 247, 249, 270, 273, 273, 273, 281, 283, 294, 302, 304, 304, 305, 326, 334, 335, 361, 361, 367, 368, 381, 382, 382, 391, 391, 419, 426, 437, 444, 446, 446, 467, 484, 497, 498, 501, 518, 518, 534, 559, 565, 565, 566, 622, 660, 680, 694, 699, 699, 758], "ζ = 1/3*": [89, 93, 94, 103, 110, 120, 123, 127, 130, 134, 135, 136, 140, 150, 158, 170, 186, 193, 198, 211, 218, 226, 230, 237, 240, 253, 260, 263, 265, 270, 272, 278, 285, 289, 295, 303, 312, 317, 318, 327, 331, 341, 347, 352, 354, 371, 379, 382, 403, 405, 422, 426, 431, 438, 460, 473, 475, 480, 490, 499, 502, 510, 526, 545, 545, 555, 587, 587, 638, 669, 675, 688, 690, 693, 740], "ζ = 1/2": [91, 98, 98, 101, 107, 114, 115, 129, 132, 133, 133, 135, 146, 155, 168, 180, 185, 191, 198, 201, 201, 216, 226, 231, 239, 244, 256, 258, 274, 278, 283, 284, 285, 288, 291, 300, 302, 315, 333, 336, 337, 338, 349, 353, 358, 368, 376, 382, 392, 404, 415, 426, 431, 450, 452, 462, 482, 490, 496, 499, 505, 511, 521, 538, 541, 569, 570, 588, 643, 669, 679, 684, 695, 697, 739]}, "(0, 0, ζ)": {"ζ = 0": [0, 0, 0, 96, 96, 117, 118, 125, 125, 131, 131, 157, 157, 167, 170, 185, 185, 196, 196, 212, 212, 220, 231, 236, 236, 236, 259, 270, 273, 273, 273, 281, 281, 294, 294, 302, 304, 304, 305, 335, 335, 361, 361, 368, 368, 379, 381, 382, 382, 391, 426, 426, 430, 440, 446, 446, 467, 496, 498, 498, 501, 518, 518, 559, 559, 565, 565, 566, 609, 680, 680, 699, 699, 713, 758], "ζ = 3/4*": [37, 37, 70, 89, 89, 115, 120, 123, 123, 129, 129, 156, 156, 161, 173, 178, 178, 200, 201, 201, 216, 216, 217, 234, 234, 246, 258, 269, 269, 274, 277, 279, 279, 301, 304, 304, 305, 305, 312, 338, 338, 356, 356, 358, 361, 361, 386, 387, 387, 405, 428, 428, 435, 439, 446, 446, 467, 492, 496, 499, 499, 515, 515, 559, 559, 566, 566, 566, 612, 681, 681, 699, 699, 709, 760], "ζ = 3/2": [67, 67, 69, 69, 112, 114, 124, 124, 126, 126, 136, 140, 153, 153, 161, 182, 182, 187, 198, 198, 215, 224, 224, 230, 230, 248, 261, 265, 265, 272, 278, 278, 281, 304, 305, 305, 316, 321, 321, 335, 335, 345, 345, 347, 360, 360, 384, 390, 390, 417, 430, 430, 433, 446, 447, 447, 469, 481, 495, 500, 500, 511, 511, 559, 559, 566, 566, 566, 616, 682, 682, 698, 698, 706, 761]}}, "density_of_states": {"bin_width_cm-1": 40, "percent_of_modes": [0, 1, 8, 9, 6, 8, 8, 9, 9, 6, 5, 5, 7, 4, 4, 1, 3, 5, 1, 0]}, "mean_frequency_cm-1": 342, "mean_frequency_by_element_cm-1": {"Ba": 125, "Zr": 221, "O": 422}, "debye_temperature_of_the_mean_frequency_K": 656, "widest_gap_cm-1": 26, "branch_groups": [{"branches": 68, "range_cm-1": [0, 590], "kinetic_energy_percent": {"O": 61, "Zr": 30}}, {"branches": 6, "range_cm-1": [609, 713], "kinetic_energy_percent": {"O": 95}}, {"branches": 1, "range_cm-1": [739, 761], "kinetic_energy_percent": {"O": 96}}], "zero_point_energy_meV_per_atom": 63.6, "vibrational_free_energy_meV_per_atom": {"50 K": 63, "100 K": 62, "200 K": 54, "298 K": 37, "600 K": -49, "1000 K": -220}, "vibrational_entropy_J_per_K_mol_atoms": {"50 K": 1.0, "100 K": 4.3, "200 K": 12.3, "298 K": 19.4, "600 K": 34.6, "1000 K": 46.8}, "isochoric_heat_capacity_J_per_K_mol_atoms": {"50 K": 2.5, "100 K": 7.7, "200 K": 15.6, "298 K": 19.5, "600 K": 23.3, "1000 K": 24.3}, "isochoric_specific_heat_at_298_K_J_per_g_K": 0.417, "mean_on_site_force_constant_N_per_m": {"Ba": 147, "Zr": 327, "O": 190}, "rms_displacement_along_one_axis_at_298_K_Å": {"Ba": 0.069, "Zr": 0.058, "O": 0.074}, "rms_displacement_along_one_axis_at_0_K_Å": {"Ba": 0.033, "Zr": 0.032, "O": 0.055}, "rms_displacement_by_axis_at_298_K_Å": {"Ba": {"c": 0.065, "perpendicular to c": 0.071}, "Zr": {"c": 0.055, "perpendicular to c": 0.06}, "O": {"c": 0.072, "perpendicular to c": 0.075}}}, "ground_state": {"method": "r²SCAN", "program": "dft", "energy_above_hull_meV_per_atom": 34, "magnetic_order": "none"}, "notes_on_the_results": {"notes": ["The optical frequencies at Γ are without the shift of the longitudinal modes, which takes none above the highest.", "The zone's boundary is listed only where a wave doubles the cell. The softest mode there has 66% of its kinetic energy on Ba and 24% on Zr, and moves the atoms mostly perpendicular to c. Ba moves furthest."]}, "run_times": {"this_property": ["r²SCAN single point, 27 runs (25 atoms, 32 k-points): 12 to 30 s each on 4 vCPUs (AMD EPYC), summing to 11 min.", "r²SCAN single point, 91 runs (50 atoms, 16 k-points): 15 to 47 s each on 16 vCPUs, summing to 30 min.", "r²SCAN DFPT permittivity and Born charges with their ground state (25 atoms, 32 k-points, further k-points of its own for the field's response): 90 s on 4 vCPUs (Intel Xeon Platinum 8488C).", "phonopy, phonon spectrum and thermal properties from given force constants (25 atoms): 12 s on 4 vCPUs (AMD EPYC).", "phonopy, phonon density of states from given force constants (25 atoms): 6 s on 4 vCPUs (AMD EPYC).", "phonopy, phonon dispersion from given force constants (25 atoms): 2 s on 4 vCPUs (AMD EPYC).", "Together these used 9.0 vCPU-hours."]}}